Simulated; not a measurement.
{"material": "Zn0.67Mg0.33O with Li on 8.33% of the cation sites and compensating vacancies on 4.17% of the O sites, stress-free", "wanted": "its permittivity, stiffness and piezoelectric constants", "series": ["Zn0.67Mg0.33O with 2n Li on cation sites and n anion vacancies, in a cell of 48 formula units, stress-free: the number n changes"], "method": "Plane-wave PAW DFT in our DFT code, at 0 K, in a neutral periodic cell of 48 formula units, Zn28Mg16Li4O46, with a smooth cutoff centred at 570 eV (510 in HSE06). Structures were searched with the learned potential PET-MAD, and relaxed on the forces of r²SCAN+rVV10. The cations are in one fixed quasi-random arrangement. Vacancies and guest anions are on the lowest sites that a search of the stress-free phase found. The cell's a and c are relaxed, and it keeps its hexagonal shape. Values in r²SCAN, PBEsol, LDA and HSE06 are each relaxed again in that functional, on its own lattice. Gaps are between the last filled and the first empty level on four k-points that include Γ, after a search for lower electronic states. Optical permittivities and Born charges are by perturbation theory, on k-points that our DFT code refines. The ions' harmonic response, the stiffness and the Berry phases are by finite differences on a shifted 2×2×2 k-mesh, and in HSE06 on those four points.", "definitions": "Permittivities are relative and at fixed strain, stiffnesses are at fixed field, and piezoelectric constants are the proper ones. All are those of one domain, with no part from moving walls, hopping defects or a change of phase. Axis 3 is c, from a cation to the anion that it bonds along c, and the tensors are averaged about it. d33f = e33/C33 and e31f = e31 − e33·C13/C33 are a clamped film's, kt² = e33²/(e33² + ε₀·ε33·C33), and the sound speed is the longitudinal one at open circuit. The effective polar frequency is that at which one vibration with all the Born charges' strength would give the ions' part of the permittivity. The shifts are means along axis 3, for a field or a strain along it, and linearity is tested only there. Coordinations are Hoppe's effective ones.", "known_errors": ["Mean errors of r²SCAN+rVV10 against measurements at room temperature, with marks that were set beforehand: undoped wurtzites' stiffness, 5% on 15 values (mark 10%); undoped wurtzites' piezoelectric constants, 17% on 6 values (mark 20%); undoped wurtzites' static permittivity, 8% on 5 values (mark 15%); d33 in wurtzite alloys other than AlScN, 57% on 4 values (mark 30%), which misses; their gain in d33, 37% on 6 changes with doping (mark 50%); wurtzites' optical permittivity, 12% on 11 values (mark 10%) and 37% on 5 changes with doping (mark 50%), which misses.", "For ZnO and its alloys alone, the sizes were off by these amounts: static permittivity +12 to +18% (2 values); constants e +9 to +43% (3 values); constants d +71 to +122% (2 values); stiffness −19 to +14% (5 values); optical permittivity +13 to +20% (7 values).", "Most alloys' measured values are films' or resonators', and laboratories differ by up to about half, so that error may not all be the method's. Strained films, GaN's piezoelectric constants and hosts other than AlN, GaN and ZnO weren't checked against measurements.", "Against denser k-meshes, in three alloys, the semilocal permittivities, stiffnesses and e33 moved by 0.2% at most, and the shears' e by under 2%.", "In 8 polar cells VASP, along our DFT code's patterns of shifts, differed on average by 12.6% in the ions' part of ε33, 1.2% in e33 and 0.3% in C33.", "In 12 nitride alloys, the standard deviation between two or three quasi-random arrangements was 0 to 8% in e33, 1 to 12% in d33f and 0 to 5% in ε33."], "phases": {"wurtzite": {"static_permittivity_33": {"r²SCAN+rVV10": 8.13, "r²SCAN": 8.17, "PBEsol": 8.77, "LDA": 8.31, "HSE06": 7.94}, "static_permittivity_11": {"r²SCAN+rVV10": 7.04, "r²SCAN": 7.08, "PBEsol": 7.69, "LDA": 7.34, "HSE06": 6.81}, "optical_permittivity_33": {"r²SCAN+rVV10": 3.59, "r²SCAN": 3.55, "PBEsol": 3.99, "LDA": 3.92, "HSE06": 3.25}, "optical_permittivity_11": {"r²SCAN+rVV10": 3.52, "r²SCAN": 3.48, "PBEsol": 3.9, "LDA": 3.83, "HSE06": 3.19}, "e33_C_per_m2": {"r²SCAN+rVV10": 1.46, "r²SCAN": 1.39, "PBEsol": 1.37, "LDA": 1.45, "HSE06": 1.33}, "e31_C_per_m2": {"r²SCAN+rVV10": -0.56, "r²SCAN": -0.54, "PBEsol": -0.54, "LDA": -0.57, "HSE06": -0.5}, "e15_C_per_m2": {"r²SCAN+rVV10": -0.44, "r²SCAN": -0.42, "PBEsol": -0.42, "LDA": -0.45, "HSE06": -0.39}, "d33_pm_per_V": {"r²SCAN+rVV10": 18.0, "r²SCAN": 16.3, "PBEsol": 16.9, "LDA": 17.2, "HSE06": 14.3}, "d31_pm_per_V": {"r²SCAN+rVV10": -7.9, "r²SCAN": -7.1, "PBEsol": -7.5, "LDA": -7.7, "HSE06": -6.2}, "d15_pm_per_V": {"r²SCAN+rVV10": -11.3, "r²SCAN": -10.6, "PBEsol": -11.7, "LDA": -12.0, "HSE06": -9.1}, "d33f_pm_per_V": {"r²SCAN+rVV10": 9.04, "r²SCAN": 8.53, "PBEsol": 8.7, "LDA": 8.54, "HSE06": 7.98}, "e31f_C_per_m2": {"r²SCAN+rVV10": -1.39, "r²SCAN": -1.29, "PBEsol": -1.28, "LDA": -1.39, "HSE06": -1.18}, "thickness_coupling_kt2_percent": {"r²SCAN+rVV10": 15.5, "r²SCAN": 14.1, "PBEsol": 13.3, "LDA": 14.4, "HSE06": 13.1}, "C33_GPa": {"r²SCAN+rVV10": 161, "r²SCAN": 163, "PBEsol": 158, "LDA": 170, "HSE06": 166}, "C11_GPa": {"r²SCAN+rVV10": 177, "r²SCAN": 177, "PBEsol": 168, "LDA": 181, "HSE06": 180}, "C12_GPa": {"r²SCAN+rVV10": 104, "r²SCAN": 101, "PBEsol": 97, "LDA": 108, "HSE06": 97}, "C13_GPa": {"r²SCAN+rVV10": 92, "r²SCAN": 89, "PBEsol": 86, "LDA": 96, "HSE06": 85}, "C44_GPa": {"r²SCAN+rVV10": 39, "r²SCAN": 40, "PBEsol": 36, "LDA": 38, "HSE06": 42}, "sound_speed_along_c_km_per_s": {"r²SCAN+rVV10": 6.6, "r²SCAN": 6.61, "PBEsol": 6.47, "LDA": 6.62, "HSE06": 6.65}, "gap_eV": {"r²SCAN+rVV10": 1.96, "r²SCAN": 2.03, "PBEsol": 1.52, "LDA": 1.59, "HSE06": 3.26}, "lattice_constants_A": {"r²SCAN+rVV10": [3.251, 5.142], "r²SCAN": [3.26, 5.16], "PBEsol": [3.258, 5.167], "LDA": [3.217, 5.102], "HSE06": [3.268, 5.171]}, "what_explains_them_in_r²SCAN+rVV10": {"c_over_a": 1.582, "mean_u": 0.3891, "least_and_most_buckling_of_a_column_A": [0.1, 0.67], "volume_per_cation_site_A3": 23.54, "density_g_per_cm3": 4.385, "by_element": {"Zn": {"coordination": 3.9, "bond_A": 1.963, "bader_charge_e": 1.27, "born_charge_11_33_e": [1.96, 2.03], "shift_against_O_pm_per_MV_per_cm": 0.34, "shift_against_O_pm_per_percent_of_strain": 1.43}, "Mg": {"coordination": 3.9, "bond_A": 1.958, "bader_charge_e": 1.73, "born_charge_11_33_e": [1.87, 1.91], "shift_against_O_pm_per_MV_per_cm": 0.25, "shift_against_O_pm_per_percent_of_strain": 1.44}, "Li": {"coordination": 3.0, "bond_A": 1.892, "bader_charge_e": 0.89, "born_charge_11_33_e": [0.99, 1.03], "shift_against_O_pm_per_MV_per_cm": 0.47, "shift_against_O_pm_per_percent_of_strain": 1.15}, "O": {"coordination": 4.0, "bond_A": 1.958, "bader_charge_e": -1.45, "born_charge_11_33_e": [-1.93, -1.99]}}, "largest_shear_stress_that_the_held_shape_leaves_GPa": 0.2, "vacancies'_and_guest_anions'_sites": [{"what": "anion vacancy", "bonded_sites": ["Li", "Li", "Zn", "Zn"], "nearest_dopant_A": 2.0, "nearest_vacancy_A": 3.2}, {"what": "anion vacancy", "bonded_sites": ["Li", "Li", "Mg", "Zn"], "nearest_dopant_A": 2.0, "nearest_vacancy_A": 3.2}], "effective_polar_frequency_11_33_per_cm": [436, 396], "ions'_part_of_the_permittivity_33": {"linear": 4.54, "between fields of ±1 MV/cm": 4.54}, "with_the_ions_clamped": {"e33_C_per_m2": -0.39, "C33_GPa": 269}, "ions'_part_of_e33_C_per_m2": {"linear": 1.85, "between strains of ±0.5%": 1.85}}}}, "changes": {"from": "ZnO with Mg on 33.3% of the cation sites, stress-free", "the wurtzite phase's static permittivity along c": {"r²SCAN+rVV10": -0.09, "r²SCAN": -0.15, "PBEsol": -0.25, "LDA": -0.18, "HSE06": -0.12, "methods_agree_on_the_sign": "yes"}, "the wurtzite phase's e33, in C/m²": {"r²SCAN+rVV10": 0.01, "r²SCAN": 0.0, "PBEsol": -0.01, "LDA": 0.0, "HSE06": 0.02, "methods_agree_on_the_sign": "too close to tell"}, "the wurtzite phase's d33 with its plane clamped, in pm/V": {"r²SCAN+rVV10": 1.69, "r²SCAN": 1.49, "PBEsol": 1.44, "LDA": 1.52, "HSE06": 1.33, "methods_agree_on_the_sign": "yes"}, "the wurtzite phase's thickness coupling kt², in %": {"r²SCAN+rVV10": 2.7, "r²SCAN": 2.4, "PBEsol": 2.1, "LDA": 2.5, "HSE06": 2.2, "methods_agree_on_the_sign": "yes"}, "the wurtzite phase's C33, in GPa": {"r²SCAN+rVV10": -36, "r²SCAN": -34, "PBEsol": -32, "LDA": -36, "HSE06": -32, "methods_agree_on_the_sign": "yes"}}, "r²SCAN+rVV10_structure_of_the_wurtzite_phase": {"cell_A": [[9.754, 0.0, 0.0], [0.0, 11.263, 0.0], [0.0, 0.0, 10.284]], "fractional_positions": {"Zn": "0.0013 0.9955 0.0000; 0.1711 0.2513 0.9974; 0.0051 0.1629 0.2523; 0.0009 0.9982 0.5006; 0.1673 0.2519 0.5090; 0.0031 0.1704 0.7479; 0.1646 0.9114 0.2520; 0.0014 0.5044 0.4384; 0.0003 0.7072 0.7613; 0.1714 0.9228 0.7494; 0.3351 0.1641 0.2539; 0.5019 0.4174 0.2477; 0.5005 0.2520 0.5028; 0.3370 0.4977 0.9974; 0.4982 0.7484 0.0008; 0.5003 0.9128 0.2503; 0.4977 0.7483 0.5011; 0.4978 0.9137 0.7513; 0.8332 0.2103 0.0142; 0.6611 0.1618 0.2532; 0.6641 0.9973 0.5022; 0.8347 0.2402 0.5008; 0.6688 0.1705 0.7488; 0.8323 0.9122 0.2511; 0.6588 0.5057 0.4993; 0.8295 0.7494 0.4986; 0.6641 0.6629 0.7572; 0.8302 0.9228 0.7501", "Mg": "0.1739 0.4080 0.2493; 0.0301 0.5210 0.0311; 0.1694 0.7553 0.0058; 0.1659 0.7499 0.4989; 0.3314 0.0022 0.0030; 0.4996 0.2535 0.0007; 0.3336 0.0006 0.4982; 0.3359 0.1676 0.7496; 0.5053 0.4209 0.7517; 0.3311 0.6656 0.2512; 0.3317 0.4986 0.5066; 0.3343 0.6627 0.7524; 0.6624 0.9941 0.9980; 0.8241 0.4121 0.2551; 0.8296 0.7506 0.0046; 0.6684 0.6657 0.2456", "Li": "0.2000 0.4031 0.7674; 0.9961 0.6809 0.2577; 0.8167 0.4076 0.6701; 0.6287 0.5167 0.0137", "O": "0.9989 0.9986 0.1921; 0.1689 0.2446 0.1907; 0.0037 0.1655 0.4430; 0.1686 0.4150 0.4406; 0.0004 0.9997 0.6938; 0.1696 0.2505 0.6975; 0.0026 0.1651 0.9427; 0.1590 0.4191 0.9496; 0.9984 0.4920 0.2127; 0.1659 0.7474 0.1935; 0.9981 0.6698 0.4515; 0.1676 0.9164 0.4447; 0.1711 0.7521 0.6926; 0.0000 0.6692 0.9437; 0.1680 0.9175 0.9415; 0.3324 0.9980 0.1945; 0.4996 0.2486 0.1921; 0.3337 0.1676 0.4459; 0.4973 0.4168 0.4418; 0.3360 0.0022 0.6897; 0.5018 0.2527 0.6952; 0.3362 0.1662 0.9414; 0.4992 0.4154 0.9411; 0.3320 0.4990 0.1923; 0.4982 0.7471 0.1937; 0.3305 0.6642 0.4439; 0.4986 0.9157 0.4428; 0.3366 0.4998 0.6949; 0.4989 0.7488 0.6936; 0.3286 0.6668 0.9439; 0.4946 0.9164 0.9437; 0.6660 0.9986 0.1893; 0.8327 0.2470 0.1951; 0.6651 0.1647 0.4437; 0.8320 0.4138 0.4531; 0.6631 0.0017 0.6951; 0.8358 0.2483 0.6924; 0.6637 0.1633 0.9440; 0.6680 0.4984 0.1927; 0.8318 0.7503 0.1921; 0.6644 0.6689 0.4379; 0.8323 0.9180 0.4446; 0.6698 0.5027 0.6895; 0.8291 0.7527 0.6940; 0.6661 0.6685 0.9466; 0.8326 0.9166 0.9424"}}, "run_times": ["one phase's search with PET-MAD, and its r²SCAN+rVV10 relaxations in our DFT code, 2 runs (94 atoms): 380 to 1,257 s each on 8 vCPUs (AMD EPYC).", "r²SCAN+rVV10 relaxations and responses to fields and strains, for 1 phase, in our DFT code (94 atoms): 9,723 s on 16 vCPUs (Intel Xeon).", "the phases relaxed again in r²SCAN, in our DFT code, with steps from PET-MAD (94 atoms): 46 s on 8 vCPUs (AMD EPYC).", "r²SCAN relaxations and responses to fields and strains, for 1 phase, in our DFT code (94 atoms): 7,769 s on 16 vCPUs (Intel Xeon).", "the phases relaxed again in PBEsol, in our DFT code, with steps from PET-MAD (94 atoms): 87 s on 8 vCPUs (Intel Xeon).", "PBEsol relaxations and responses to fields and strains, for 1 phase, in our DFT code (94 atoms): 3,371 s on 16 vCPUs (AMD EPYC).", "the phases relaxed again in LDA, in our DFT code, with steps from PET-MAD (94 atoms): 58 s on 8 vCPUs (Intel Xeon).", "LDA relaxations and responses to fields and strains, for 1 phase, in our DFT code (94 atoms): 2,394 s on 16 vCPUs (Intel Xeon).", "HSE06 relaxations and responses to fields and strains, for 1 phase, in our DFT code (94 atoms): 10,009 s on 16 vCPUs (Intel Xeon)."]}